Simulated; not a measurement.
{"formula": "CoAs3", "space_group": "Im-3", "property": "point defect", "of": {"defect": "As vacancy"}, "method": {"name": "HSE06 supercell at one k-point, with the atoms held where r²SCAN left them after a search in PBEsol, and corrected for its size", "program": "VASP 6.6.1, with our DFT code for the band gap and the permittivities, our DFT code for the step to the valence-band top, and pydefect 0.10.1 for the correction", "known_error": "This sort of defect wasn't checked systematically, but donors' levels deeper than 0.1 eV were 0.3 eV from measured ones on average, and anion vacancies' 0.5 eV. Any check of this hybrid's levels against measurement, here or in the notes, used r²SCAN's step from the supercell's highest filled level to the valence-band top. None was repeated with the hybrid's own step, which is used here. That step is calculated in our DFT code, and is taken to be the same in VASP."}, "notes": ["Charges from +3 to −3 were calculated, in a supercell of 64 atoms whose images lie 11.6 Å apart. There, at one mean-value k-point, away from Γ, VASP relaxed 24 defect structures with PBEsol, and then, with r²SCAN, the best at each charge that the defect held. A relaxation stops, often at its first step in the second functional, once it is predicted to gain under 4 meV more in the first or 8 meV in the second, and that gain is counted. One that runs out of steps may have up to 50 meV left. The size correction (after Kumagai and Oba) uses a static permittivity of 24, from our DFT code's perturbation theory with r²SCAN. That functional gives this crystal a direct gap of only 0.18 eV, so the permittivity is a rough one, from a coarse k-mesh that avoids the points of high symmetry.", "This method has missed carriers that trap themselves on low-spin Co in its oxides, so it may miss one on Co here, and a level near a band edge may in truth be deeper.", "Each charge's spin was chosen at a k-point that splits degenerate levels, and in PBEsol unless another came close there, so a higher one may be the true one.", "HSE06 may make the gap of a non-magnetic compound of Co far too wide, as it does pyrite's by over 1 eV, so levels may lie nearer one edge or both than is given."], "caution": "Some of these results are doubtful; see the notes after them.", "structure": {"cell": {"a": 8.2}, "sites": [["Co", "8c", 0.25, 0.25, 0.25], ["As", "24g", 0, 0.1507, 0.3417]], "relaxed_in": "r²SCAN", "starting_structure": "a measured one from the Crystallography Open Database"}, "values": {"host_band_gap_eV": 0.61, "stable_charges": null, "transition_levels": [{"charges": "0/-1", "above_valence_band_eV": null, "below_conduction_band_eV": null}, {"charges": "-1/-2", "above_valence_band_eV": null, "below_conduction_band_eV": null}, {"charges": "-2/-3", "above_valence_band_eV": 0.29, "below_conduction_band_eV": 0.32}]}, "ground_state": {"method": "r²SCAN", "program": "our DFT code", "energy_above_hull_meV_per_atom": 0, "magnetic_order": "none"}, "notes_on_the_results": {"notes": ["VASP then ran HSE06 on four of the defect's structures and on the perfect cell, with the atoms held. Those are the states that were stable in r²SCAN or might become so, and the hybrid hasn't tested any other charge. The valence-band top is the perfect cell's highest level, moved by HSE06's own step from its k-point to the true top, and the gap of 0.6 eV is HSE06's by our DFT code. The step from the perfect cell's highest filled level to the valence-band top is 1.09 eV, by two HSE06 runs in our DFT code on r²SCAN's structures: the perfect supercell at its one k-point, and the crystal's own cell on a k-mesh. Having only one k-point shifts that level, usually downwards through the exact exchange, and counting the step from it cancels that error.", "As the Fermi level rises through the gap, the defect's charge seems to go from 0 to −1, then −2, then −3. (0/−1) isn't settled: at a charge of 0, a further hole may well be held like the one before it, but this method can't show by how much. (−1/−2) isn't settled: at a charge of −1, a further hole may well be held like the one before it, but this method can't show by how much. (−2/−3) lies 0.29 eV above the valence-band top and 0.32 eV below the conduction-band bottom. It isn't known whether the defect can turn positive.", "Counting from the valence-band top, the study from r²SCAN's energies, in the same gap, has (0/−1) not settled; (−1/−2) at 0.31 eV. Not all of that study's levels are settled.", "At a charge of −2, with one unpaired electron and 58% of the atoms' spin on two Co, its 2 nearest Co (at first 2.33 Å away) move about 0.05 Å outwards, and its 2 nearest As (at first 2.47 to 2.60 Å away) move by up to 0.3 Å outwards and 0.3 Å inwards. At a charge of −3, with two unpaired electrons and 72% of the atoms' spin on two Co, its 2 nearest Co (at first 2.33 Å away) move about 0.05 Å outwards, and its 2 nearest As (at first 2.47 to 2.60 Å away) move about 0.15 Å inwards.", "These further numbers aren't settled. By HSE06's own states, at 0, −1, −2 and −3, (0/−1) lies 0.42 eV inside the valence band, and (−1/−2) lies 0.16 eV inside the valence band. The energy of so spread a hole depends on the cell. At its one k-point, the perfect crystal's highest filled level lies 1.09 eV below the valence-band top, and the hole gains up to 0.12 eV by exchange with itself.", "In r²SCAN another spin lay about as low at a charge of −2. The hybrid wasn't run with that spin, so such a charge may be more stable than it seems here.", "The remaining notes are on the crystal's structure and ground state.", "In r²SCAN, a gap as narrow as this crystal's is often half the real one, or less."]}, "run_times": {"this_property": ["Our DFT code, r²SCAN single point (16 atoms, 32 k-points): 14 s on 4 vCPUs (Intel Xeon Platinum 8175M).", "Our DFT code, HSE06 single point with band energies, 2 runs (16 atoms, 4×4×4 k-mesh): 55 s (bands at 2 k-points) and 2.3 min (bands at 1 k-point) on 16 vCPUs.", "Our DFT code, r²SCAN single point with band energies (16 atoms, 4×4×4 k-mesh, bands at 4 k-points): 8 s on 4 vCPUs (Intel Xeon 6975P-C).", "Our DFT code, r²SCAN DFPT permittivity and Born charges with their ground state (16 atoms, 3×3×3 k-mesh): 26 min on 4 vCPUs (Intel Xeon 6975P-C).", "Our DFT code, r²SCAN DFPT Γ-point phonons with their ground state (16 atoms, 3×3×3 k-mesh): 93 min on 4 vCPUs (Intel Xeon Platinum 8124M).", "pydefect, finite-size charge corrections, 32 runs: 2 to 3 s each on 4 vCPUs, summing to 70 s.", "Our DFT code, HSE06 single point of the perfect supercell for the step to the valence-band top (64 atoms, 1 k-point): 50 s on 16 vCPUs (Intel Xeon).", "Our DFT code, HSE06 single point with band edges for the step to the valence-band top (16 atoms, 125 k-points): 1.9 min on 16 vCPUs (Intel Xeon).", "Its runs, timed or not, include those on the perfect crystal, and the semilocal search for the defect's structures."]}}